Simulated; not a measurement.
{"formula": "SrCu3Zr4O12", "space_group": "Im-3", "property": "electric field gradients and quadrupole couplings", "method": {"name": "r²SCAN+U (U = 3 eV on Cu)", "program": "dft", "known_error": "In our tests on 74 crystals, none a known magnet or with a U, 83 quadrupole couplings lay typically 10% from the measured ones, but small ones can be far off, and in four salts with nearly degenerate d orbitals Fe's Mössbauer splittings were mostly 1.6 to 3 times too large."}, "notes": ["The gradients are for atoms at rest. Vzz is the tensor's principal value of largest size. A coupling is the size of eQVzz/h, for the isotope's tabulated quadrupole moment Q (Stone, IAEA, INDC(NDS)-0833, 2021).", "The gradients are those of the magnetic state, whose order, uneven filling of the orbitals or slight distortion can give a site a gradient or an asymmetry that the structure's symmetry forbids. Where it makes a site's atoms differ, the largest is given. An NQR line leaves out the hyperfine field of that order, which would split it.", "The remaining notes are on the crystal's structure and ground state.", "In our tests on ten oxides and oxychlorides of divalent Cu, the gap in r²SCAN with a U missed measured ones by 0.4 eV on average, and was from 1.0 too narrow to 0.4 too wide.", "r²SCAN+U can choose the wrong magnetic order, or give one to a crystal that really has none."], "caution": "The crystal's structure or ground state is in some doubt; see the notes after the results.", "values": {"sites": {"Sr": {"Vzz_1e21_V_per_m2": 0.0}, "Cu": {"Vzz_1e21_V_per_m2": -11.1, "asymmetry": 0.19, "Vzz_axis": "along ⟨100⟩", "isotope": "63Cu", "quadrupole_coupling_size_MHz": 58.9, "highest_NQR_line_MHz": 29.6}, "Zr": {"Vzz_1e21_V_per_m2": -0.27, "asymmetry": 0.0, "isotope": "91Zr", "quadrupole_coupling_size_MHz": 1.13, "highest_NQR_line_MHz": 0.339}, "O": {"Vzz_1e21_V_per_m2": 4.36, "asymmetry": 0.12, "isotope": "17O", "quadrupole_coupling_size_MHz": 2.7, "highest_NQR_line_MHz": 0.808}}}, "structure": {"cell": {"a": 7.806}, "sites": [["Sr", "2a", 0, 0, 0], ["Cu", "6b", 0, 0.5, 0.5], ["Zr", "8c", 0.25, 0.25, 0.25], ["O", "24g", 0, 0.1693, 0.3096]], "relaxed_in": "r²SCAN+U (U = 3 eV on Cu)", "starting_structure": "a calculated one from the Alexandria database"}, "ground_state": {"method": "r²SCAN+U", "program": "dft", "energy_above_hull_meV_per_atom": 58, "magnetic_order": "antiferromagnetic"}, "notes_on_the_results": {"notes": ["By Löwdin's projections, Cu's d orbitals hold 9.28 electrons, and dxy + dx²−y² − (dxz + dyz)/2 − dz² is −0.63, with z along the axis of Vzz. These counts move charge from anions to cations, so they compare only between sites with like neighbours, and to about 0.03 electron. A positive imbalance makes Vzz more positive, but uneven p orbitals, which aren't counted, often outweigh it.", "The remaining notes are on the crystal's structure and ground state.", "The electrons with a U may settle in several states, and this is the lowest that a search found in this cell."]}, "run_times": {"this_property": ["r²SCAN+U single point with electric field gradients (40 atoms, 108 k-points, spin-polarised): 22 s on 16 vCPUs (AMD EPYC).", "r²SCAN+U single point (40 atoms, 108 k-points, spin-polarised): 27 s on 16 vCPUs (AMD EPYC).", "Together these used 13 vCPU-minutes."]}}